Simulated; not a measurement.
{"formula": "SrMgPd2Si2", "space_group": "P-3m1", "property": "Bader charges", "method": {"name": "r²SCAN, with Bader's analysis of the density", "program": "our DFT code", "known_error": "In our tests on over 100 crystals, our DFT code's and VASP's mean charges of an element differed by 0.01 e in the median, and by about 0.3 e at most, in perchlorates, where our DFT code's match a calculation with all the electrons."}, "notes": ["A Bader charge is not an oxidation state: in a salt it's usually smaller, and in an alloy it also counts how the atoms share the space.", "Our own script averages the atoms' charges, and gives any maximum of the density on a bond between two like atoms of a non-metal or metalloid to those atoms.", "Electrons between the atoms, as in an electride, count as an atom's unless the density has a maximum there."], "structure": {"cell": {"a": 4.288, "c": 7.312}, "sites": [["Sr", "1a", 0, 0, 0], ["Mg", "1b", 0, 0, 0.5], ["Pd", "2d", "1/3", "2/3", 0.3404], ["Si", "2d", "1/3", "2/3", 0.6962]], "relaxed_in": "r²SCAN", "starting_structure": "a calculated one from the Alexandria database"}, "values": {"mean_charges_e": {"Sr": 1.42, "Mg": 1.62, "Pd": -1.23, "Si": -0.29}, "mean_basin_volumes_Å3": {"Sr": 19.8, "Mg": 5.4, "Pd": 24.2, "Si": 21.4}}, "ground_state": {"method": "r²SCAN", "program": "our DFT code", "energy_above_hull_meV_per_atom": 14, "magnetic_order": "none"}, "run_times": {"this_property": ["Our DFT code, r²SCAN single point with Bader charges (6 atoms, 972 k-points): 15 s on 4 vCPUs (AMD EPYC)."]}}